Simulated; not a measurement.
{"material": "amorphous Ge₁₉As₁₇Se₆₄", "nominal_atomic_percent": {"As": 17.0, "Ge": 19.0, "Se": 64.0}, "how_its_cells_were_made": "A learned potential (a NEP) cooled 6 melts of about 100 atoms (starting temperature 1200 K) at 0.7 K/ps, under 0.3 GPa, and another, PET-MAD, annealed them. VASP, in r²SCAN+rVV10 without spin, then relaxed each glass's atoms and volume at 0 K. The melts were cooled under a load, which was chosen to bring six trial glasses near their measured densities. So fast a quench leaves more disorder than a real glass has, and the composition may really crystallise or unmix.", "cell": "Number 3 of 6. One cell's values scatter about the glass's.", "atoms_in_the_cell": {"As": 16, "Ge": 19, "Se": 63}, "structure": {"method": "A learned potential's quench, last relaxed in r²SCAN+rVV10 by our DFT code.", "cubic_cell_side_angstrom": 14.366, "positions_angstrom": {"As": [[2.62, 4.17, 4.89], [9.99, 0.69, 10.2], [7.75, 4.82, 4.7], [14.25, 12.98, 0.85], [2.7, 13.74, 7.79], [1.79, 7.03, 9.96], [0.53, 0.66, 5.79], [7.62, 12.87, 3.9], [5.5, 1.71, 4.78], [8.36, 4.56, 0.74], [4.12, 8.9, 7.27], [11.3, 6.67, 13.82], [0.53, 13.48, 9.14], [9.38, 6.63, 10.23], [13.76, 6.76, 4.67], [5.49, 10.58, 6.03]], "Ge": [[10.49, 6.24, 2.84], [0.37, 9.02, 7.45], [10.95, 3.98, 9.19], [12.5, 10.53, 5.14], [6.46, 10.74, 9.19], [5.35, 0.02, 12.44], [6.39, 2.79, 12.91], [13.62, 2.38, 10.89], [0.19, 2.99, 3.05], [2.22, 12.45, 13.13], [11.02, 12.14, 2.98], [1.49, 5.96, 1.69], [8.0, 12.02, 11.5], [10.4, 13.88, 0.21], [4.67, 5.36, 10.91], [5.29, 10.76, 2.4], [1.57, 4.77, 12.6], [2.85, 9.11, 0.59], [5.15, 4.79, 7.24]], "Se": [[5.96, 5.11, 12.9], [12.85, 10.48, 7.46], [6.15, 6.28, 5.7], [3.61, 13.26, 11.3], [4.71, 1.56, 14.11], [11.24, 11.57, 0.7], [8.91, 6.46, 13.64], [9.98, 4.51, 11.27], [1.7, 12.9, 5.77], [1.07, 0.9, 10.71], [11.44, 7.94, 1.52], [11.56, 1.58, 11.79], [13.93, 9.12, 3.96], [10.41, 12.14, 11.68], [2.28, 2.25, 2.67], [0.92, 9.27, 9.74], [4.85, 7.79, 0.6], [11.46, 7.84, 10.42], [2.87, 5.32, 7.18], [2.94, 10.53, 2.48], [0.52, 6.78, 11.95], [6.36, 9.49, 4.07], [0.25, 3.81, 5.34], [7.38, 0.27, 5.44], [11.21, 8.74, 12.57], [0.75, 8.06, 0.86], [13.38, 0.15, 7.67], [7.37, 9.75, 11.13], [14.2, 12.31, 12.91], [12.71, 1.43, 2.96], [14.04, 6.79, 7.09], [10.08, 5.85, 8.02], [11.02, 12.95, 9.57], [4.11, 10.67, 8.95], [14.22, 3.24, 13.06], [13.76, 4.86, 1.79], [5.67, 13.13, 2.57], [3.08, 10.27, 12.9], [2.61, 6.35, 3.74], [8.54, 2.49, 13.84], [5.94, 2.57, 6.99], [4.0, 7.61, 10.86], [11.37, 6.37, 5.02], [6.29, 1.56, 10.88], [7.13, 13.0, 9.53], [6.17, 9.75, 0.45], [2.2, 9.55, 6.0], [13.34, 3.97, 9.16], [10.14, 1.98, 8.18], [7.45, 9.87, 7.25], [13.03, 12.63, 4.14], [10.21, 10.44, 4.43], [2.17, 13.86, 0.65], [3.0, 4.99, 0.15], [2.26, 1.65, 7.1], [9.6, 14.08, 2.76], [12.87, 0.76, 0.71], [6.29, 3.43, 3.29], [2.89, 3.81, 10.86], [10.49, 4.1, 1.75], [6.33, 4.94, 9.3], [8.16, 6.64, 3.15], [7.05, 12.99, 13.46]]}}, "density": {"method": "The volume that VASP's r²SCAN+rVV10 gave after the learned potential's quench.", "known_error": "It was about 4% under the measured density in 32 chalcogenide glasses and films.", "g_per_cm3": 4.23}, "thermal_conductivity": {"method": "Calculated by the harmonic theory of Allen and Feldman, in r²SCAN+rVV10 without spin, by our plane-wave PAW DFT code. That relaxed the cell's atoms again at its volume, to 0.003 eV/Å, and found its force constants by perturbation theory, at 300 eV and Γ. They were interpolated to 4×4×4 wavevectors, with the long-ranged forces of the Born charges. A mode's diffusivity sums its couplings to the others by the heat flux, and we gave that sum's delta function a Gaussian's standard deviation of 0.41 meV, which is four spacings of the lower half of the modes. The modes have Bose–Einstein statistics, and the structure is frozen at every temperature. Anharmonicity, the long free paths of sound waves, any electrons' heat and a film's interfaces are left out.", "known_error": "It usually reads low, and it failed its check on changes. For about 35 chalcogenide glasses and films at room temperature, it gave a median of about 0.75 of the measured value, and 0.6 to 1.15 for eight in ten. Most bulk selenides read about 0.7, as did Ge₂Sb₂Te₅, the best-measured film, while one laboratory's films and two Te-rich glasses mostly read high. It followed the changes among bulk Ge–Ga–Se glasses, but among like tellurides it did worse than assuming none. Other temperatures are unchecked, and many such glasses soften or crystallise below 600 K.", "at_300_k_w_per_m_k": 0.145, "along_x_y_and_z_at_300_k_w_per_m_k": [0.138, 0.14, 0.158], "by_temperature_w_per_m_k": {"100 K": 0.128, "150 K": 0.137, "200 K": 0.142, "250 K": 0.144, "300 K": 0.145, "400 K": 0.147, "500 K": 0.147, "600 K": 0.148}}, "dielectric_response": {"method": "Perturbation theory in r²SCAN+rVV10 by our DFT code, on one shifted k-point, with the ions' part from the harmonic modes at Γ. One soft mode can dominate that part in a cell.", "known_error": "These weren't checked against measurements, and defect levels in a quenched cell's gap can inflate them. In 99 chalcogenide cells the electronic constant was a median 6% above that of a method in VASP, and the static one 9%.", "electronic_dielectric_constant": 6.61, "static_dielectric_constant": 9.5, "mean_born_charges_e": {"As": 1.58, "Ge": 2.43, "Se": -1.13}}, "run_times": ["r²SCAN+rVV10 relaxation, perturbation theory with a field and Allen–Feldman sums in our DFT code (98 atoms): 992 s on 16 vCPUs (AMD EPYC)."]}